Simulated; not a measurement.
{"formula": "BaSnSi2O6", "space_group": "Cmcm", "property": "Mössbauer parameters", "of": {"nucleus": "119Sn"}, "method": {"name": "r²SCAN", "program": "dft", "known_error": "In our tests its isomer shifts missed 27 measured ones by 0.12 mm/s on average, and its splittings were typically a quarter off, and too large for tin(II)."}, "notes": ["The parameters are for atoms at rest. Velocities are for the γ ray of 23.87 keV. The splitting has the sign of eQVzz, for the excited level's tabulated quadrupole moment Q of −132 mb (Stone, IAEA, INDC(NDS)-0833, 2021).", "The isomer shift is against CaSnO₃ or SnO₂, from the density at the nucleus by a straight line that is fitted to the measured shifts of 27 sites. How well it ranks similar crystals hasn't been tested.", "Spin–orbit coupling is left out, which can move the gradients at and beside Sn. In our tests it moved some heavy elements' by next to nothing, and Bi's in Bi₂Se₃ by over half.", "The remaining notes are on the crystal's structure and ground state.", "The gap in r²SCAN is typically 20 to 30% too narrow, by our tests."], "structure": {"cell": {"a": 5.435, "b": 15.449, "c": 7.205}, "sites": [["Ba", "4c", 0, 0.2851, 0.25], ["Sn", "4c", 0, 0.5792, 0.25], ["Si", "8f", 0, 0.104, 0.5268], ["O", "4a", 0, 0, 0], ["O", "4c", 0, 0.8727, 0.25], ["O", "16h", 0.2463, 0.147, 0.057]], "relaxed_in": "r²SCAN", "starting_structure": "a guess, made by putting other elements into another crystal's structure, and relaxing or resizing it with learned potentials"}, "values": {"sites": {"Sn": {"isomer_shift_mm_per_s": 2.86, "quadrupole_splitting_mm_per_s": 1.19, "Vzz_1e21_V_per_m2": -14.3, "asymmetry": 0.05, "Vzz_axis": "along b"}}}, "ground_state": {"method": "r²SCAN", "program": "dft", "energy_above_hull_meV_per_atom": 1, "magnetic_order": "none"}, "notes_on_the_results": {"notes": ["By Löwdin's projections, Sn's valence shell holds 1.61 s and 1.40 p electrons, of which the p orbital along the axis of Vzz holds 0.65 electrons, and the two across it 0.37 each on average. These counts move charge from anions to cations, so they compare only between sites with like neighbours, and to about 0.03 electron. In our tests such counts followed large changes of a gradient, but not always those of about 10%. In a few test crystals an s electron was worth about +3.6 mm/s of shift, and a p electron −0.4."]}, "run_times": {"this_property": ["r²SCAN single point with electric field gradients (20 atoms, 144 k-points): 18 s on 4 vCPUs (AMD EPYC).", "r²SCAN single point (20 atoms, 144 k-points): 37 s on 4 vCPUs (AMD EPYC).", "Together these used 3.7 vCPU-minutes."]}}